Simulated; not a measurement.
{"material": "amorphous Sb₂₃Se₅₈Te₁₉", "family": "infrared chalcogenide glasses", "design": {"base": "Se", "second": "Te", "second_percent": 19, "third": "Sb", "third_percent": 23, "fourth": null, "fourth_percent": 0}, "nominal_atomic_percent": {"Sb": 23.0, "Se": 58.0, "Te": 19.0}, "method": "One cell of this glass. A learned potential (a NEP) made a melt of about 100 atoms at 1400 K. The DFT code then cooled it on r²SCAN+rVV10's own forces, from 1200 to 300 K at 14 K/ps under 0.3 GPa, at Γ, with large-core PAW datasets, a cutoff of 300 eV, a smearing of 0.15 eV, steps of 10 fs and a loose convergence of the electrons. It then relaxed the atoms and the volume at 0 K, with its usual datasets. One cell's values scatter about the glass's. The load was chosen to bring six trial glasses near their measured densities when a learned potential cooled them. So fast a quench leaves more disorder than a real glass has, and the composition may really crystallise or unmix. The DFT code calculated the cells in r²SCAN+rVV10 at Γ, without spin. A cell counts as relaxed if no force is over 0.15 eV/Å. A learned potential proposes how the ions follow a strain or a field, and directions in which it slides are pinned. That can leave one cell's modulus a fifth too high. The moduli are Voigt's averages, an upper bound. Neighbours are counted within 0.4 Å of the sum of their covalent radii but not across four-membered rings, and their means are over the atoms. The mean bond length averages each kind of bond's median. The formation energy is from the elements' crystals, in the same build and at the same cutoff but on their own k-meshes, with no correction. The electrons' responses are plain r²SCAN's. ε∞ and the Born charges are by perturbation theory, on a shifted 2×2×2 mesh. The spectrum is the DFT code's, of independent electrons on a 2×2×2 mesh, with the empty bands raised by HSE06's shift. Tauc's line is fitted where α is 100,000 to 400,000 per cm. The index is at 1550 nm, from that spectrum alone. The index leaves out the defects' absorption, below the Tauc gap or under 0.25 eV in r²SCAN. From that cut up to the foot of the range of Tauc's fit, or to 0.2 eV above the cut if that is higher, ε₂ is capped by a curve of Tauc's form, (1 − cut/E)², which is scaled to meet the spectrum there, so that ε₂ falls to zero with no step. That shape is a choice. The cut, and the share of ε₂ that the cap keeps, are the whole glass's. A nearly gapless cell's index can be a fifth from the others'. In plain r²SCAN this cell's gap is 1.05 eV at Γ, but 0.94 eV on the spectrum's mesh, so a gap at Γ overstates its band gap.", "check_against_measurements": "None of these values has been checked against measurements.", "atoms_in_the_cell": {"Sb": 24, "Se": 59, "Te": 19}, "density_g_per_cm3": 5.068, "youngs_modulus_gpa": null, "mean_coordination": 2.333, "mean_bond_length_angstrom": 2.615, "formation_energy_ev_per_atom": -0.058, "static_dielectric_constant": 21.724, "refractive_index": 3.254, "tauc_gap_ev": 1.247, "bulk_modulus_gpa": null, "shear_modulus_gpa": null, "electronic_dielectric_constant": 10.542, "hse06_gap_between_levels_at_gamma_ev": 1.426, "failures": [], "structure_relaxed_by_dft": {"cubic_cell_side_angstrom": 14.856, "positions_angstrom": {"Sb": [[11.267, 14.581, 10.85], [4.124, 1.844, 3.707], [11.089, 6.311, 0.097], [4.742, 3.67, 0.283], [9.399, 4.273, 10.727], [2.263, 9.509, 6.674], [2.364, 5.466, 7.537], [4.951, 11.936, 14.245], [4.36, 13.53, 10.662], [3.328, 7.844, 13.707], [10.642, 4.594, 4.928], [0.777, 6.447, 11.367], [1.86, 1.184, 8.939], [12.562, 9.006, 11.689], [9.284, 1.056, 7.528], [14.677, 14.713, 12.999], [3.766, 6.718, 2.72], [8.216, 10.156, 4.655], [11.687, 6.752, 8.6], [12.714, 12.96, 6.252], [3.334, 13.35, 6.9], [8.624, 11.032, 0.452], [1.864, 12.569, 1.964], [14.395, 11.434, 9.244]], "Se": [[13.83, 13.88, 8.429], [6.728, 2.702, 1.751], [14.852, 13.411, 4.789], [14.768, 10.102, 3.273], [10.529, 7.627, 10.788], [2.861, 3.549, 2.074], [11.778, 3.021, 3.109], [5.9, 12.995, 3.648], [1.895, 2.971, 10.847], [13.818, 6.214, 2.562], [3.481, 11.256, 5.226], [10.202, 6.519, 3.156], [9.452, 13.365, 8.184], [0.266, 12.286, 14.789], [3.796, 7.306, 6.342], [3.114, 14.479, 0.5], [4.879, 4.23, 9.411], [3.535, 11.399, 12.197], [11.543, 1.02, 6.102], [4.373, 11.839, 8.712], [10.987, 1.846, 9.319], [3.489, 10.66, 1.082], [8.791, 5.268, 14.367], [11.19, 1.517, 12.803], [8.54, 3.083, 4.731], [7.782, 2.16, 10.568], [7.514, 5.99, 11.637], [13.976, 8.255, 9.688], [7.872, 13.821, 2.643], [1.206, 8.763, 12.455], [5.05, 4.109, 4.713], [1.885, 7.606, 1.089], [0.027, 5.853, 6.377], [1.816, 14.02, 10.635], [8.517, 13.036, 13.646], [10.896, 0.944, 3.837], [12.996, 4.744, 9.648], [1.458, 1.112, 14.602], [9.551, 12.494, 4.959], [8.883, 13.56, 10.489], [10.321, 9.59, 14.103], [6.54, 9.746, 14.145], [5.238, 8.9, 3.023], [2.85, 5.455, 12.91], [11.357, 12.892, 1.567], [7.956, 6.282, 2.39], [12.126, 5.718, 12.609], [10.293, 8.842, 5.641], [5.429, 6.15, 0.721], [2.384, 7.205, 9.448], [12.634, 4.219, 14.466], [6.814, 3.787, 6.211], [2.166, 1.799, 5.444], [6.792, 10.469, 6.822], [13.752, 10.546, 6.856], [12.48, 0.439, 14.463], [12.111, 11.343, 10.547], [9.361, 5.18, 8.311], [4.402, 0.875, 8.522]], "Te": [[14.356, 2.37, 11.557], [0.202, 5.537, 0.419], [5.611, 3.07, 11.481], [13.156, 8.652, 1.765], [4.95, 8.74, 10.696], [7.282, 10.031, 11.521], [14.462, 0.159, 2.877], [7.266, 14.824, 0.286], [13.726, 3.783, 7.385], [0.078, 2.567, 4.195], [1.249, 8.223, 4.407], [10.843, 10.076, 7.848], [5.609, 14.591, 5.764], [8.617, 2.628, 14.818], [6.348, 6.499, 9.474], [12.636, 11.285, 0.057], [11.181, 11.115, 3.516], [8.215, 9.343, 8.633], [6.739, 7.339, 4.424]]}}, "notes_on_the_results": {"why_null": "Values of youngs_modulus_gpa, bulk_modulus_gpa and shear_modulus_gpa that aren't known to be sound are left out."}, "run_times": ["melt and quench on a learned NEP in LAMMPS, and an anneal on PET-MAD-S 1.6, of which only 4 hot melts are used here, 6 runs (98 to 102 atoms): 927 to 1,004 s each on 4 vCPUs (AMD EPYC).", "r²SCAN+rVV10 dynamics in the DFT code, for one of a quench's four stages, 16 runs (98 to 102 atoms): 187 to 276 s each on one H100.", "r²SCAN+rVV10 relaxation, 4 runs (98 to 102 atoms): 256 to 346 s each on 8 vCPUs (Intel Xeon).", "r²SCAN optical spectrum and HSE06 levels in the DFT code, 4 runs (98 to 102 atoms): 127 to 417 s each on 16 vCPUs (AMD EPYC, Intel Xeon).", "r²SCAN+rVV10 elastic constants in the DFT code, with the ions' moves proposed by the learned potential PET-MAD-S 1.6, 4 runs (98 to 102 atoms): 238 to 410 s each on 16 vCPUs (AMD EPYC, Intel Xeon).", "r²SCAN response to a field in the DFT code, 4 runs (98 to 102 atoms): 23 to 30 s each on one H100.", "r²SCAN+rVV10 force constants in the DFT code, along moves proposed by the learned potential PET-MAD-S 1.6, 4 runs (98 to 102 atoms): 159 to 229 s each on 16 vCPUs (AMD EPYC, Intel Xeon)."]}